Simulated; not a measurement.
{"formula": "La3BeAlS7", "space_group": "P6_3", "property": "point defect", "of": {"defect": "Zr on La's site"}, "method": {"name": "r²SCAN supercell at one k-point, searched from several starting structures in PBEsol, corrected for its size, and set against HSE06's band edges", "program": "VASP 6.6.1, with our DFT code for the band edges and the permittivity, and pydefect 0.10.1 for the correction"}, "notes": ["Charges from +1 to −1 were calculated, in a supercell of 48 atoms whose images lie 10.2 Å apart. There, at one mean-value k-point, away from Γ, VASP relaxed eleven defect structures with PBEsol, and then, with r²SCAN, the best at each charge that the defect held. A relaxation stops, often at its first step in the second functional, once it is predicted to gain under 4 meV more in the first or 8 meV in the second, and that gain is counted. One that runs out of steps may have up to 50 meV left. The size correction (after Kumagai and Oba) uses a static permittivity of 16.6 to 19.7 by axis.", "Each charge's spin was chosen at a k-point that splits degenerate levels, and in PBEsol unless another came close there, so a higher one may be the true one. Only the nearest neighbours are listed, so longer bonds may be left out. HSE06 often makes so wide a gap too narrow, by a few tenths of an eV or, in the widest, by over 2 eV, so levels may lie further from one edge or both than is given, and one just inside the true gap may be missed. The edges' error also passes into the formation energies of charged states, and of those with a shallow or localised carrier.", "The remaining notes are on the crystal's structure and ground state.", "The gap in r²SCAN is typically 20 to 30% too narrow, by our tests."], "caution": "Some of these results are doubtful; see the notes after them.", "structure": {"cell": {"a": 10.198, "c": 5.989}, "sites": [["La", "6c", 0.1411, 0.3916, 0], ["Be", "2b", "1/3", "2/3", 0.4126], ["Al", "2a", 0, 0, 0.2956], ["S", "2b", "1/3", "2/3", 0.7633], ["S", "6c", 0.0785, 0.2153, 0.5527], ["S", "6c", 0.1125, 0.5925, 0.2845]], "relaxed_in": "r²SCAN", "starting_structure": "a calculated one from the Materials Project"}, "values": {"host_band_gap_eV": 3.01, "stable_charges": [1, 0, -1], "transition_levels": [{"charges": "+1/0", "above_valence_band_eV": 2.14, "below_conduction_band_eV": 0.86}, {"charges": "0/-1", "above_valence_band_eV": 2.77, "below_conduction_band_eV": 0.24}], "formation_energy_with_fermi_level_at_valence_band_top_eV": {"+1": -0.64, "0": 1.51, "-1": 4.28}, "formation_energy_with_fermi_level_in_mid_gap_eV": 0.87, "growth_for_these_energies": {"favours_the_defect": "most", "chemical_potentials_from_elements_at_0_K_eV": {"Zr": -1.65, "La": -3.18}, "in_equilibrium_with": ["the phases into which the crystal would decompose, in its place", "solid La₂S₃ from the Materials Project", "solid ZrS (structure by analogy)", "solid La₂ZrS₅ from the Materials Project"]}, "unpaired_electrons": {"+1": 0, "0": 1, "-1": 2}, "capture_of_a_carrier": {"charge_before": 0, "captures": "hole", "zero_phonon_line_eV": 2.14, "relaxation_energy_eV": 0.42, "mean_phonon_energy_meV": 35, "huang_rhys_factor": 11.9, "classical_barrier_to_nonradiative_capture_eV": 1.76, "emission_peak_if_radiative_eV": 1.72, "emission_width_at_300_K_eV": 0.37}}, "ground_state": {"method": "r²SCAN", "program": "our DFT code", "energy_above_hull_meV_per_atom": 66, "magnetic_order": "none"}, "notes_on_the_results": {"notes": ["Aligned by the mean electrostatic potential, HSE06's valence-band top lies 0.34 eV below r²SCAN's, and its conduction-band bottom 0.14 eV above r²SCAN's, whose gap is 2.53 eV with the supercell's settings. Unless it is said below, a deep level stays put while those edges move, so its depth changes by that edge's shift.", "At a charge of +1, it has 7 S at 2.51 to 3.23 Å, where La had 7 S at 2.79 to 3.11 Å. At a charge of 0, with one unpaired electron and 87% of the atoms' spin on one Zr, it has 7 S at 2.65 to 3.05 Å, where La had 7 S at 2.79 to 3.11 Å. At a charge of −1, with two unpaired electrons and 76% of the atoms' spin on one Zr, it has 7 S at 2.69 to 3.13 Å, where La had 7 S at 2.79 to 3.11 Å.", "These energies put the crystal 65 meV per atom above its competing phases of other formulas, so it is taken as level with them, which narrows the chemical potentials' range or fixes them.", "At a charge of 0 the defect can capture a hole from the valence-band top, which frees 2.14 eV. The atoms then move, by 2.5 amu^½ Å in mass-weighted distance, and give 0.42 eV to phonons, so the emission peaks at 1.72 eV. Of that relaxation, 0.18 eV is the correction for the cell's size, mostly for the ions' polarisation beyond it. The motion and its forces are only those within the cell. By the forces that set off that motion, the phonons' mean energy is 35 meV, and so the Huang–Rhys factor is 12. That makes the band 0.29 eV wide at half its height in the cold, and 0.37 eV at 300 K. The two states' parabolas cross 1.8 eV up, which is the classical barrier to capture without light. Any error in HSE06's gap passes into these energies. Stiff modes rule the phonons' mean energy, so the Huang–Rhys factor is a lower bound. In our tests in GaN, this method's emission peaks were 0.15 to 0.9 eV too low.", "Where Zr has a partly filled d or f shell, its levels are less sure, since r²SCAN misplaces such a shell. Much of the conduction-band bottom lies on La, whose 4f levels r²SCAN misplaces, so the defect's levels are less sure than usual.", "With the Fermi level less than 0.64 eV above the valence-band top its energy is below zero, so it would form until it had pushed the Fermi level back. No growth is in equilibrium with so unstable a crystal. Its own atoms' chemical potentials are on average 0.07 eV higher than those that are used, and one element's may be many times that, which would shift the formation energies, but not the levels.", "The remaining notes are on the crystal's structure and ground state.", "The crystal lies 66 meV per atom above another structure of this formula, one from the Materials Project in space group P6_3 too but with its atoms arranged differently."], "on_the_method": {"known_error": "Twenty donors' levels were 0.15 eV from measured ones on average, but the seven deeper than 0.1 eV were 0.4 off and the worst 1.4; formation energies were 0.5 eV off for Schottky and Frenkel pairs, nearly all in halides, and a like calculation of neutral oxygen vacancies was 0.8 eV off."}}, "run_times": {"this_property": ["Our DFT code, r²SCAN single point (24 atoms, 36 k-points): 31 s on 4 vCPUs (Intel Xeon).", "Our DFT code, HSE06 single point with band energies (24 atoms, 36 k-points, bands at 2 k-points): 1.7 min on 32 vCPUs (AMD EPYC).", "Our DFT code, r²SCAN single point with band energies (24 atoms, 45 k-points, bands at 4 k-points): 39 s on 4 vCPUs (Intel Xeon).", "Our DFT code, r²SCAN DFPT Γ-point phonons, permittivity and Born charges with their ground state (24 atoms, 45 k-points, further k-points of its own for the field's response): 2.8 min on 16 vCPUs (Intel Xeon).", "pydefect, finite-size charge corrections, 13 runs: 1 to 2 s each on 4 vCPUs (AMD EPYC), summing to 23 s.", "Its runs, timed or not, include those on the perfect crystal, and any on an element, but not those behind its hull of competing phases."]}}